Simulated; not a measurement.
{"formula": "VIr3Ga2", "space_group": "P4/mmm", "property": "magnetocrystalline anisotropy and orbital moments", "method": {"name": "r²SCAN with spin–orbit coupling, in the projected form, by second variation, summed by tetrahedra", "program": "dft", "known_error": "On 20 ferromagnetic metals in our tests, given their measured structures and orders, it had the measured easy direction for 16 and the anisotropy constant within a factor of two for 10, but another order can reverse its sign. r²SCAN has no unique form for spins that can tilt. On 60 random magnets with small cells, in the DFT code but with smearing, older PAW data and coarser k-meshes, the spin–orbit part in its multicollinear form, which we trust less, differed from the projected form's by a median of 21%, and had the other sign for 6. In the projected form, second variation came within 10% of self-consistent runs for 56 of the 58 of those that had both."}, "notes": ["In the calculated order, spins are opposed in half of the V–V pairs at 2.86 Å and in half at 4.05 Å. The real crystal's pattern can be another.", "With so heavy an element, second variation can be a third off a self-consistent result.", "The anisotropy is for 0 K, and includes the dipolar energy. We haven't tested the orbital moments against measurements.", "An element's sites are numbered as they come in the structure.", "The remaining notes are on the crystal's structure and ground state.", "r²SCAN can give a metal moments that are too large, or that the real one lacks, and can choose the wrong order."], "caution": "The crystal's structure or ground state is in some doubt; see the notes after the results.", "values": {"anisotropy_constant_MJ_per_m3": 0.75, "anisotropy_energy_meV_per_magnetic_atom": 0.39, "easy_axis": "[1 −1 0]", "direction_is_clear_of_the_k_point_error": true, "orbital_moments_μB": {"spins along [1 −1 0]": {"V": 0.018, "Ir2": 0.012}, "spins along [110]": {"V": 0.023, "Ir2": 0.009}}}, "structure": {"cell": {"a": 2.865, "c": 10.108}, "sites": [["V", "1a", 0, 0, 0], ["Ir", "1d", 0.5, 0.5, 0.5], ["Ir", "2h", 0.5, 0.5, 0.1717], ["Ga", "2g", 0, 0, 0.337]], "relaxed_in": "r²SCAN", "starting_structure": "a calculated one from the Alexandria database"}, "ground_state": {"method": "r²SCAN", "program": "dft", "energy_above_hull_meV_per_atom": 46, "magnetic_order": "antiferromagnetic"}, "notes_on_the_results": {"notes": ["Spin–orbit coupling is added to the collinear state by second variation. In r²SCAN the spin moments within atomic spheres are V ±0.83 μB.", "The easiest direction is [1 −1 0]. Spins along [110] cost 0.388 meV per magnetic atom more, and along c, the hardest, 0.394. The barrier between the first two is K = 0.75 MJ/m³, to within about 0.03 from the k-points and how they are summed. The order has less symmetry than the crystal, and this is for the domain whose spins are reversed by the shortest step along [1 −1 0] and kept by that along [110].", "In meV per magnetic atom, the energy along [110] less that along [1 −1 0] is made of +0.397 from spin–orbit coupling in second variation with smearing, −0.005 from removing the smearing and −0.004 from the dipolar fields between the atoms (without a sample's shape). Half the change in each element's spin–orbit energy is V −0.008, Ir +0.355, Ga −0.005. That splits what two elements cause together equally between them, and would add up to the first part if second order were exact.", "Orbital moments are means over a site's atoms, projected on orthogonalised (Löwdin) atomic orbitals, in second variation, and positive where parallel to the atom's spin.", "The dipolar part is summed over the spin density of the run without spin–orbit coupling. It leaves out each atom's field on itself, taking an atom to be all the points that lie nearest to it.", "In its projected form, r²SCAN sees the spin density only along the direction that is being tested, so a tilt of the spins away from that direction has no exchange field.", "The finest k-mesh has 1,296 points. The directions' energies are summed on it by tetrahedra, which have no smearing but converge more slowly with the k-mesh. The density, the spin and orbital moments and the elements' shares have a Gaussian smearing of 0.1 eV. The PAW data and the cutoff, of 627 eV, are the defaults of the DFT code.", "The remaining notes are on the crystal's structure and ground state.", "In its magnetic order, a distortion shifts atoms by up to 0.03 Å, which is averaged out in the structure that is given."]}, "run_times": {"this_property": ["r²SCAN single point (24 atoms, 162 k-points, spin-polarised): 62 s on 16 vCPUs (Intel Xeon).", "NumPy and SciPy, dipolar sum over the spin density: 13 s on 16 vCPUs (Intel Xeon).", "r²SCAN single point with force-theorem magnetic anisotropy, continued from the converged state (24 atoms, 162 k-points, 1,296-point k-mesh for the non-self-consistent bands, spin-polarised): 18 min on 16 vCPUs (Intel Xeon).", "Together these used 5.1 vCPU-hours."]}}